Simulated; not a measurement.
{"series": "On surfaces of AlF₃, TiCl₄ hands one Cl to a metal atom that has 2 already, and leaves with one of the surface's halogen atoms", "what_changes": "the face or the site", "about": "These values are gathered from the members' own records, and the series may have further members that aren't given here. A pair of members is compared in the methods that have both. The methods disagree on it if two put it in opposite orders, each by more than any stated margin, and it's otherwise too close to tell if one is within that margin. Signs are counted likewise. A percentage is null where the mean size is within the margin. Agreement between methods doesn't show that they're right.", "quantities": [{"quantity": "the reaction energy, in eV", "methods_and_checks": ["A model of a step in thermal atomic layer etching. Materials and reagents are varied systematically, so this pair needn't be a known or workable etch. A star marks what is bound to the surface. Each gas is the one written molecule, though some would condense or form dimers, as those of Al and Ga do strongly. Plane-wave PAW DFT on slabs in the DFT code, with no zero-point terms. A learned potential proposed the structures, r²SCAN+rVV10 converged them, and any other method is a single point on those. This sort missed our check against the temperatures at which chlorosilanes begin to exchange Cl for F on fluoride powders, which tests only an order. Over 14 cases, the path's highest point over the free reagent in r²SCAN+rVV10 put 16 of 22 like pairs (73%) in the measured order, where the mark was 75% and chance gives 50%. No other reagent or sort of surface was tested. Si(CH₃)₄, which doesn't react, lay above SiCl₄ on 5 of the 5 fluorides that have both values, where the mark was 5 of 6. No single step's measured barrier was found. RPBE has no dispersion term, so can put a state that dispersion binds, as it does a large adsorbed molecule, far too high. The methods' agreement is therefore also counted without it. A search with twice the effort and another seed led DFT to a highest saddle or a product over 0.1 eV lower in 8 of 28 repeated cases (by up to 1.19 eV), and to another sort of outcome in 3. On bare oxides alone, it found a lower one in 4 of 7. "], "members": [{"member": "α-AlF₃(01-12) at its fivefold site", "note": "F* + TiCl₄ → Cl* + TiFCl₃. Once the gas had left, the ligand moved to another atom. The forms with several ligands are from one search alone. Its starting surface may be metastable. Other bonds changed too, so its value isn't this step's."}, {"member": "α-AlF₃(01-12) at its sixfold site", "note": "F* + TiCl₄ → Cl* + TiFCl₃. Once the gas had left, the ligand moved to another atom. A first search with the ligand held on the reacting atom put it 1.0 eV higher in r²SCAN+rVV10. The forms with several ligands are from one search alone. Its starting surface may be metastable.", "r²SCAN+rVV10": 0.15, "HSE06-D3(BJ)": 0.12, "rev-vdW-DF2": 0.15, "RPBE": 0.2, "ωB97M-V": 0.08}, {"member": "α-AlF₃(01-12) with one added AlF₃ unit", "note": "F* + TiCl₄ → Cl* + TiFCl₃. Its starting surface may be metastable. The surfaces before and after are each in the lowest form that was found with the ligand on that atom, and not the path's own. In that form the metal atom has moved by 4.8 Å, and the value includes that. Its own record lists a doubt.", "r²SCAN+rVV10": 0.31, "rev-vdW-DF2": 0.28, "RPBE": 0.3, "HSE06-D3(BJ)": 0.23, "ωB97M-V": 0.24}], "agreement": {"margin": 0.03, "all methods but RPBE": {"on_each_member's_sign": {"agree": 2, "disagree": 0}, "on_each_pair's_order": {"agree": 1, "disagree": 0}}, "all methods": {"on_each_member's_sign": {"agree": 2, "disagree": 0}, "on_each_pair's_order": {"agree": 1, "disagree": 0}}, "HSE06-D3(BJ) against r²SCAN+rVV10": {"on_each_member's_sign": {"agree": 2, "disagree": 0}, "on_each_pair's_order": {"agree": 1, "disagree": 0}, "mean_difference": -0.055, "mean_absolute_difference_as_percent_of_the_mean_size": 23.9, "mean_absolute_difference_in_changes_between_members_as_percent_of_their_mean_size": 31.2}, "rev-vdW-DF2 against r²SCAN+rVV10": {"on_each_member's_sign": {"agree": 2, "disagree": 0}, "on_each_pair's_order": {"agree": 1, "disagree": 0}, "mean_difference": -0.015, "mean_absolute_difference_as_percent_of_the_mean_size": 6.5, "mean_absolute_difference_in_changes_between_members_as_percent_of_their_mean_size": 18.7}, "ωB97M-V against r²SCAN+rVV10": {"on_each_member's_sign": {"agree": 2, "disagree": 0}, "on_each_pair's_order": {"agree": 1, "disagree": 0}, "mean_difference": -0.07, "mean_absolute_difference_as_percent_of_the_mean_size": 30.4, "mean_absolute_difference_in_changes_between_members_as_percent_of_their_mean_size": 0.0}, "RPBE against r²SCAN+rVV10": {"on_each_member's_sign": {"agree": 2, "disagree": 0}, "on_each_pair's_order": {"agree": 1, "disagree": 0}, "mean_difference": 0.02, "mean_absolute_difference_as_percent_of_the_mean_size": 13.0, "mean_absolute_difference_in_changes_between_members_as_percent_of_their_mean_size": 37.5}}}, {"quantity": "the adsorption energy, in eV", "methods_and_checks": ["A model of a step in thermal atomic layer etching. Materials and reagents are varied systematically, so this pair needn't be a known or workable etch. A star marks what is bound to the surface. Each gas is the one written molecule, though some would condense or form dimers, as those of Al and Ga do strongly. Plane-wave PAW DFT on slabs in the DFT code, with no zero-point terms. A learned potential proposed the structures, r²SCAN+rVV10 converged them, and any other method is a single point on those. This sort missed our check against the temperatures at which chlorosilanes begin to exchange Cl for F on fluoride powders, which tests only an order. Over 14 cases, the path's highest point over the free reagent in r²SCAN+rVV10 put 16 of 22 like pairs (73%) in the measured order, where the mark was 75% and chance gives 50%. No other reagent or sort of surface was tested. Si(CH₃)₄, which doesn't react, lay above SiCl₄ on 5 of the 5 fluorides that have both values, where the mark was 5 of 6. No single step's measured barrier was found. RPBE has no dispersion term, so can put a state that dispersion binds, as it does a large adsorbed molecule, far too high. The methods' agreement is therefore also counted without it. A search with twice the effort and another seed led DFT to a highest saddle or a product over 0.1 eV lower in 8 of 28 repeated cases (by up to 1.19 eV), and to another sort of outcome in 3. On bare oxides alone, it found a lower one in 4 of 7. "], "members": [{"member": "α-AlF₃(01-12) at its sixfold site", "note": "F* + TiCl₄ → Cl* + TiFCl₃. The gas is bound as an adduct, by its Ti to the surface's F. Once the gas had left, the ligand moved to another atom. The forms with several ligands are from one search alone. Its starting surface may be metastable.", "r²SCAN+rVV10": -1.61, "HSE06-D3(BJ)": -1.49, "rev-vdW-DF2": -1.22, "RPBE": 0.12, "ωB97M-V": -1.55}, {"member": "α-AlF₃(01-12) with one added AlF₃ unit", "note": "F* + TiCl₄ → Cl* + TiFCl₃. The gas is bound as an adduct, by its Ti to the surface's F. The forms with several ligands are from one search alone. Its starting surface lies 0.1 eV above its lowest form. Its starting surface may be metastable. Its own record lists a doubt.", "r²SCAN+rVV10": -1.68, "HSE06-D3(BJ)": -1.59, "rev-vdW-DF2": -1.29, "RPBE": 0.03, "ωB97M-V": -1.63}], "agreement": {"margin": 0.03, "all methods but RPBE": {"on_each_member's_sign": {"agree": 2, "disagree": 0}, "on_each_pair's_order": {"agree": 1, "disagree": 0}}, "all methods": {"on_each_member's_sign": {"agree": 0, "disagree": 1, "too_close_to_tell": 1}, "on_each_pair's_order": {"agree": 1, "disagree": 0}}, "HSE06-D3(BJ) against r²SCAN+rVV10": {"on_each_member's_sign": {"agree": 2, "disagree": 0}, "on_each_pair's_order": {"agree": 1, "disagree": 0}, "mean_difference": 0.105, "mean_absolute_difference_as_percent_of_the_mean_size": 6.4, "mean_absolute_difference_in_changes_between_members_as_percent_of_their_mean_size": 42.9}, "rev-vdW-DF2 against r²SCAN+rVV10": {"on_each_member's_sign": {"agree": 2, "disagree": 0}, "on_each_pair's_order": {"agree": 1, "disagree": 0}, "mean_difference": 0.39, "mean_absolute_difference_as_percent_of_the_mean_size": 23.7, "mean_absolute_difference_in_changes_between_members_as_percent_of_their_mean_size": 0.0}, "ωB97M-V against r²SCAN+rVV10": {"on_each_member's_sign": {"agree": 2, "disagree": 0}, "on_each_pair's_order": {"agree": 1, "disagree": 0}, "mean_difference": 0.055, "mean_absolute_difference_as_percent_of_the_mean_size": 3.3, "mean_absolute_difference_in_changes_between_members_as_percent_of_their_mean_size": 14.3}, "RPBE against r²SCAN+rVV10": {"on_each_member's_sign": {"agree": 0, "disagree": 1, "too_close_to_tell": 1}, "on_each_pair's_order": {"agree": 1, "disagree": 0}, "mean_difference": 1.72, "mean_absolute_difference_as_percent_of_the_mean_size": 104.6, "mean_absolute_difference_in_changes_between_members_as_percent_of_their_mean_size": 28.6}}}]}